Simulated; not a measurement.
{"formula": "La3Ir3Ga8", "space_group": "Immm", "property": "Bader charges", "method": {"name": "r²SCAN, with Bader's analysis of the density", "program": "our DFT code", "known_error": "In our tests on over 100 crystals, our DFT code's and VASP's mean charges of an element differed by 0.01 e in the median, and by about 0.3 e at most, in perchlorates, where our DFT code's match a calculation with all the electrons."}, "notes": ["Sites are numbered by element in the order of the structure's list, and are given only where an element's atoms differ by 0.05 e or more.", "A Bader charge is not an oxidation state: in a salt it's usually smaller, and in an alloy it also counts how the atoms share the space.", "Our own script averages the atoms' charges, and gives any maximum of the density on a bond between two like atoms of a non-metal or metalloid to those atoms.", "Electrons between the atoms, as in an electride, count as an atom's unless the density has a maximum there.", "The values leave out spin–orbit coupling."], "structure": {"cell": {"a": 4.309, "b": 10.014, "c": 12.56}, "sites": [["La", "2a", 0, 0, 0], ["La", "4i", 0, 0, 0.3267], ["Ir", "2d", 0.5, 0, 0.5], ["Ir", "4h", 0, 0.2225, 0.5], ["Ga", "8l", 0, 0.284, 0.1192], ["Ga", "8l", 0, 0.3642, 0.3304]], "relaxed_in": "r²SCAN", "starting_structure": "a calculated one from the Alexandria database"}, "values": {"mean_charges_e": {"La": 1.47, "Ir": -1.18, "Ga": -0.11}, "charges_of_unlike_sites_e": {"Ir1": -1.0, "Ir2": -1.28, "Ga1": 0.04, "Ga2": -0.25}, "mean_basin_volumes_Å3": {"La": 21.1, "Ir": 22.0, "Ga": 17.7}}, "ground_state": {"method": "r²SCAN", "program": "our DFT code", "energy_above_hull_meV_per_atom": 89, "magnetic_order": "none"}, "run_times": {"this_property": ["Our DFT code, r²SCAN single point with Bader charges (14 atoms, 324 k-points): 31 s on 16 vCPUs (Intel Xeon)."]}}